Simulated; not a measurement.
{"formula": "Ni3Ti(PO4)4", "space_group": "Pm", "property": "band gap", "method": {"name": "HSE06, without phonons or spin–orbit coupling", "program": "dft", "known_error": "In our tests on 44 magnetic insulators of 3d metals, HSE06 missed the measured gap, mostly an edge of absorption, by 0.7 eV on average, and was usually too wide."}, "notes": ["The least direct gap is taken within one spin.", "HSE06 can hold up moments and open a false gap in a compound that is really a metal, as many with one d electron or a mixed valence are.", "Coordinates of k are in the reciprocal axes of the conventional cell.", "The remaining notes are on the crystal's structure and ground state.", "r²SCAN+U can choose the wrong magnetic order, or give one to a crystal that really has none."], "caution": "The crystal's structure or ground state is in some doubt; see the notes after the results.", "structure": {"cell": {"a": 4.746, "b": 5.712, "c": 9.704, "beta": 90.34}, "sites": [["Ni", "1a", 0, 0, 0], ["Ni", "1a", 0.3793, 0, 0.5023], ["Ni", "1b", 0.5026, 0.5, 0.0493], ["Ti", "1b", 0.8853, 0.5, 0.5486], ["P", "1a", 0.5487, 0, 0.1802], ["P", "1a", 0.8465, 0, 0.6881], ["P", "1b", 0.0456, 0.5, 0.8733], ["P", "1b", 0.3127, 0.5, 0.3624], ["O", "1a", 0.1599, 0, 0.6694], ["O", "1a", 0.2293, 0, 0.1611], ["O", "1a", 0.6024, 0, 0.3339], ["O", "1a", 0.7638, 0, 0.8387], ["O", "1b", 0.0945, 0.5, 0.7161], ["O", "1b", 0.2668, 0.5, 0.2093], ["O", "1b", 0.6242, 0.5, 0.4004], ["O", "1b", 0.7276, 0.5, 0.8893], ["O", "2c", 0.1584, 0.295, 0.4383], ["O", "2c", 0.1999, 0.2905, 0.9419], ["O", "2c", 0.7005, 0.209, 0.1078], ["O", "2c", 0.701, 0.2111, 0.6093]], "relaxed_in": "r²SCAN+U (U = 2.4 eV on Ni and 1.4 eV on Ti)", "starting_structure": "a calculated one from the Alexandria database"}, "values": {"band_gap_eV": 0.67, "gap_type": "indirect", "valence_top_at": "zone-boundary point k = (0.5, 0.5, −0.5)", "conduction_bottom_at": "zone-boundary point k = (0.5, 0, −0.5)", "least_direct_gap_eV": 0.92, "least_direct_gap_at": "Γ", "sizes_of_the_largest_moments_within_atomic_spheres_μB": {"Ni": 1.7, "O": 0.14}}, "ground_state": {"method": "r²SCAN+U", "program": "dft", "energy_above_hull_meV_per_atom": 96, "band_gap_eV": 0.0, "magnetic_order": "ferromagnetic", "kind_of_order_is_decided_in_this_method": false}, "notes_on_the_results": {"notes": ["Both edges belong to the majority spin.", "The structure was relaxed as a metal's, since r²SCAN+U leaves it no gap.", "The remaining notes are on the crystal's structure and ground state.", "The magnetic order is undecided, since the lowest states are too close to rank with confidence.", "The ground state's Fermi level lies about 0.6 eV below a gap of about 2.2 eV, with 2 holes between them for every 24 atoms.", "The crystal comes out as a metal with its U, which suits insulators: a U favours moments, and an order of charges or orbitals that would open a gap can be missed."]}, "run_times": {"this_property": ["HSE06 single point with band energies, 3 runs (24 atoms, 64 k-points, spin-polarised): from 2.8 min (bands at 4 k-points) to 2.8 min (bands at 5 k-points) on 16 vCPUs (AMD EPYC), summing to 8.3 min.", "PBEsol+U single point, 2 runs (24 atoms, 12 k-points, spin-polarised): 12 to 15 s each on 4 vCPUs (AMD EPYC).", "PBEsol+U search for the lowest filling of the orbitals (24 atoms, 12 k-points, spin-polarised, light settings): 44 s on 4 vCPUs (AMD EPYC).", "Together these used 2.3 vCPU-hours."]}}